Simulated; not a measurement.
{"formula": "Co6OF11", "space_group": "P1", "property": "band gap", "method": {"name": "HSE06, without phonons or spin–orbit coupling", "program": "dft", "known_error": "In our tests on 44 magnetic insulators of 3d metals, HSE06 missed the measured gap, mostly an edge of absorption, by 0.7 eV on average, and was usually too wide."}, "notes": ["Whether the gap is direct is left open, since the calculated cell is nearly 3 copies of a smaller one, whose bands it folds together.", "Excitations within a partly filled d shell can absorb light far below this gap.", "The remaining notes are on the crystal's structure and ground state.", "r²SCAN+U can choose the wrong magnetic order, or give one to a crystal that really has none."], "structure": {"cell": {"a": 4.659, "b": 5.642, "c": 7.865, "alpha": 87.69, "beta": 89.33, "gamma": 89.05}, "sites": [["Co", "1a", 0, 0, 0], ["Co", "1a", 0.0009, 0.3345, 0.6677], ["Co", "1a", 0.029, 0.6471, 0.3236], ["Co", "1a", 0.4855, 0.503, 0.0097], ["Co", "1a", 0.4949, 0.1737, 0.3315], ["Co", "1a", 0.5107, 0.8301, 0.6622], ["O", "1a", 0.2929, 0.4661, 0.2368], ["F", "1a", 0.1916, 0.6385, 0.5639], ["F", "1a", 0.196, 0.9586, 0.2349], ["F", "1a", 0.1977, 0.2958, 0.8977], ["F", "1a", 0.3056, 0.8001, 0.8964], ["F", "1a", 0.3124, 0.1317, 0.5656], ["F", "1a", 0.6932, 0.5335, 0.7737], ["F", "1a", 0.6953, 0.201, 0.1007], ["F", "1a", 0.7159, 0.8629, 0.4258], ["F", "1a", 0.8032, 0.702, 0.1055], ["F", "1a", 0.8006, 0.3778, 0.4361], ["F", "1a", 0.8082, 0.0337, 0.7655]], "relaxed_in": "r²SCAN+U (U = 2.3 eV on Co)", "starting_structure": "a calculated one from the Alexandria database"}, "values": {"band_gap_eV": 2.75, "gap_type": null, "least_direct_gap_eV": null, "sizes_of_the_largest_moments_within_atomic_spheres_μB": {"Co": 2.87, "O": 0.35}}, "ground_state": {"method": "r²SCAN+U", "program": "dft", "energy_above_hull_meV_per_atom": 24, "band_gap_eV": 1.6, "magnetic_order": "ferrimagnetic", "kind_of_order_is_decided_in_this_method": false}, "run_times": {"this_property": ["HSE06 single point with band energies (18 atoms, 40 k-points, bands at 6 k-points, spin-polarised): 2.0 min on 16 vCPUs (AMD EPYC)."]}}